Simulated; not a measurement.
{"formula": "In7GaP8", "space_group": "F-43m", "property": "point defect", "of": {"defect": "Mg on Ga's site"}, "method": {"name": "DD-RSH-CAM supercell at one k-point, with the atoms held where r²SCAN+rVV10 left them after a search in PBEsol, and corrected for its size", "program": "VASP 6.6.1, with our DFT code for the band gap and the permittivities, and pydefect 0.10.1 for the correction", "known_error": "Four deep acceptors' levels were 0.4 to 1.2 eV deeper than measured."}, "notes": ["Charges from +1 to −1 were calculated, in a supercell of 64 atoms whose images lie 11.7 Å apart. There, at one mean-value k-point, away from Γ, VASP relaxed eight defect structures with PBEsol, and then, with r²SCAN+rVV10, the best at each charge that the defect held. A relaxation stops, often at its first step in the second functional, once it is predicted to gain under 4 meV more in the first or 8 meV in the second, and that gain is counted. One that runs out of steps may have up to 50 meV left. The size correction (after Kumagai and Oba) uses a static permittivity of 12.5.", "Only the nearest neighbours are listed, so longer bonds may be left out.", "A shallow level's depth isn't the hybrid's own, since the model takes its mass and permittivity from the study in r²SCAN."], "caution": "Some of these results are doubtful; see the notes after them.", "values": {"host_band_gap_eV": 1.46, "stable_charges": [0, -1], "transition_levels": [{"charges": "0/-1", "above_valence_band_eV": 0.05, "below_conduction_band_eV": 1.41, "kind": "shallow acceptor"}]}, "structure": {"cell": {"a": 11.661}, "sites": [["In", "4a", 0, 0, 0], ["In", "24g", 0.0004, 0.25, 0.25], ["Ga", "4b", 0.5, 0.5, 0.5], ["P", "16e", 0.3804, 0.3804, 0.3804], ["P", "16e", 0.875, 0.875, 0.875]], "relaxed_in": "r²SCAN+rVV10", "starting_structure": "an ordered model of a disordered alloy, made by putting other elements into a structure from the Materials Project or the Crystallography Open Database and relaxing it with the learned potential PET-OMat"}, "ground_state": {"method": "r²SCAN+rVV10", "program": "our DFT code", "energy_above_hull_meV_per_atom": 14, "magnetic_order": "none"}, "notes_on_the_results": {"notes": ["VASP then ran DD-RSH-CAM on two of the defect's structures and on the perfect cell, with the atoms held. Those are the states that were stable in r²SCAN or might become so, and the hybrid hasn't tested any other charge. The valence-band top is the perfect cell's highest level, moved by r²SCAN's step from its k-point to the true top, and the gap of 1.5 eV is DD-RSH-CAM's by our DFT code. DD-RSH-CAM's share of exact exchange falls from 100% at short range to 10% at long range, which is the inverse of the crystal's electronic permittivity, and is half way between at 0.4 Å.", "As the Fermi level rises through the gap, the defect's charge goes from 0 to −1. (0/−1) is shallow: no deeper state of its hole was found, and a hydrogen-like model with a calculated band mass of 0.56 free-electron masses binds it by roughly 0.049 eV. No positive state was found to be stable in the gap.", "Counting from the valence-band top, the study from r²SCAN+rVV10's energies, in HSE06's gap of 1.4 eV, has (0/−1) shallow, about 0.049 eV from the valence-band top by a hydrogen-like model.", "At a charge of −1, it has 4 P at 2.52 Å, where Ga had 4 P at 2.41 Å.", "In DD-RSH-CAM some of the charge is in a band at a charge of 0, so that state is left out.", "These further numbers aren't settled. A state at a charge of 0 isn't counted, since some of the charge is in a band. If it is counted, then by DD-RSH-CAM's own states, at 0 and −1, (0/−1) lies 0.16 eV above the valence-band top. The energy of so spread a hole depends on the cell. At its one k-point, the perfect crystal's highest filled level lies 0.16 eV below the valence-band top, and the hole gains up to 0.16 eV by exchange with itself.", "The remaining notes are on the crystal's structure and ground state.", "At its size, the gap in r²SCAN+rVV10 is typically 20 to 40% too narrow, by our tests, and can be under half the real one."]}, "run_times": {"this_property": ["Our DFT code, r²SCAN DFPT permittivity and Born charges with their ground state (16 atoms, 4×4×4 k-mesh, 6×6×6 k-mesh for the density and further k-points of its own for the field's response): 37 s on 16 vCPUs (AMD EPYC).", "Our DFT code, RPA@r²SCAN dielectric matrix at one q-point with its ground state (16 atoms, 1 k-point, 1,654 empty bands, 150 eV screening cutoff): 19 s on 16 vCPUs (AMD EPYC).", "Our DFT code, DD-RSH-CAM single point (16 atoms, 4×4×4 k-mesh): 44 s on 16 vCPUs (AMD EPYC).", "Our DFT code, r²SCAN single point, 2 runs (16 atoms): 5 s (3×3×3 k-mesh) and 8 s (5×5×5 k-mesh) on 4 vCPUs (AMD EPYC).", "Our DFT code, r²SCAN single point with band energies, 3 runs (16 atoms): from 6 s (3×3×3 k-mesh, bands at 2 k-points) to 12 s (3×3×3 k-mesh, bands at 22 k-points) on 4 vCPUs (AMD EPYC), summing to 28 s.", "Our DFT code, HSE06 single point (16 atoms, 4×4×4 k-mesh): 46 s on 16 vCPUs (AMD EPYC).", "Our DFT code, r²SCAN DFPT Γ-point phonons, permittivity and Born charges with their ground state (16 atoms, 4×4×4 k-mesh, 6×6×6 k-mesh for the density and further k-points of its own for the field's response): 83 s on 16 vCPUs (AMD EPYC).", "pydefect, finite-size charge corrections, 8 runs: 2 to 3 s each on 4 vCPUs (AMD EPYC), summing to 17 s.", "Its runs, timed or not, include those on the perfect crystal, and the semilocal search for the defect's structures."]}}